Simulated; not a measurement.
{"property": "adsorption energy", "adsorbate": "GaEt3", "adsorbate_name": "triethylgallium", "adsorbate_formula": "C6H15Ga", "surface": "bare hexagonal La₂O₃(0001)", "series": ["Adsorption of GaEt3 on bare oxides, changing the oxide"], "definition": "The energy of the slab with one adsorbate, less those of the relaxed clean slab and the free adsorbate, so that a negative one means binding. It has no zero-point, thermal or spin–orbit term.", "method": "Plane-wave PAW DFT, with a dipole correction and Gaussian smearing of 0.01 eV, extrapolated to none. r²SCAN+rVV10 relaxed the slabs at a cutoff of 570 eV with the Γ point. rev-vdW-DF2, RPBE-D3, HSE06-D3 and ωB97M-V are self-consistent single points on those structures, at 510 eV (570 for ωB97M-V). D3 is the dftd3 library's, with zero damping for RPBE and Becke–Johnson damping for HSE06. The free adsorbate is in a box, at Γ, relaxed from a conformer that the learned potential OrbMol chose. The DFT code's cutoffs are the middle of a smooth edge, and its single points have its search for lower electronic states. The slab's runs have no spin, and that with the adsorbate was tested for a magnetic state.", "slab": "The slab was cut from the bulk crystal, with 2 layers of five planes, of which the lowest is held. Its back is bare and relaxed. Its cell has 54 O and 36 La, and one adsorbate on one side, which is 0.83 per nm².", "search": "The learned potential PET-MAD with D3 and another learned potential proposed poses from 240 starts and 48 further moves. DFT took a few steps in 10 trials, and went on to relax 4. The search was for the whole molecule, and didn't look for its reactions, whose products may lie much lower. Starts were put in contact, so a barrier may lie between the gas and a structure here.", "known_errors": "Against 25 measured energies of small molecules on bare MgO, TiO₂ and ZnO, r²SCAN+rVV10 passed our check. It missed them by 0.12 eV on average (20% of their mean), always binding too strongly, and changes between like cases by 0.08 eV (23%). The other methods' errors in the energies were 9% in rev-vdW-DF2, 17% in RPBE-D3, 24% in HSE06-D3 and 19% in ωB97M-V. None of those adsorbates had Ga, so this case counts as unchecked. In 76 adsorptions of molecules on silicon and, less often, its oxide and nitride, mostly weak ones, the mean differences from our values corrected to CCSD(T) were 8% (0.05 eV) for r²SCAN+rVV10, 10% for rev-vdW-DF2, 12% for ωB97M-V, 15% for RPBE-D3 and 17% for HSE06-D3. In 70 random cases, two searches that were at least as thorough as this one differed by over 0.05 eV in five (by up to 1.2 eV, or about 50%), and in a sixth only one of them found a minimum with the molecule whole. So a lower structure is missed in a few per cent or more. In 25 cases, 1.3 to 2 times the area moved the energy by 0.02 eV on average (1%), and 0.19 at most. In 27 cases on nine crystalline faces, a slab half as thick again moved it by 0.01 eV on average (1%) and 0.08 at most, but on rutile TiO₂(110) the thickness moved it by up to 0.3 eV (12%).", "adsorption_energy_eV": {"r²SCAN+rVV10": -1.82, "rev-vdW-DF2": -1.43, "RPBE-D3": -1.32, "HSE06-D3": -2.12, "ωB97M-V": -1.85}, "agreement": "The 5 functionals agree on the sign. They span 0.80 eV, or 44% of r²SCAN+rVV10's value.", "log10_of_the_desorption_rate_per_s": {"about": "Only an estimate, which takes the binding energy for the barrier. Its prefactor of 1e16 per second is assumed, and could be off by two or three powers of ten. Each 0.1 eV of error in the energy is about another, and r²SCAN+rVV10 mostly binds too strongly, so the true rate is probably higher, and may lie outside the range. A reaction may come first.", "150 °C": {"r²SCAN+rVV10": -6, "range_over_the_functionals": [-9, 0]}, "300 °C": {"r²SCAN+rVV10": 0, "range_over_the_functionals": [-3, 4]}}, "in_r²SCAN+rVV10": {"geometry": {"about": "A bond here is a distance within 0.4 Å of the sum of two covalent radii, or 0.3 Å with H.", "binding": "Its Ga is bonded to 1 O of the surface.", "bonds_to_the_surface": {"adsorbate Ga (which had bonds to 3 C) to surface O (which had bonds to 3 La)": {"ang": [1.98], "bond_index_ICOBI": [0.51]}}, "height_of_its_lowest_Ga_over_the_outermost_O_ang": 2.2, "its_most_changed_bonds_free_and_adsorbed_ang": {"Ga–C": [[1.971, 2.013], [1.971, 2.013], [1.971, 2.013]]}, "angles_free_and_adsorbed_deg": {"at its bonded Ga": [[119.9, 120.0, 120.0], [114.0, 114.0, 114.1]]}, "largest_move_in_the_slab_but_for_H_ang": {"O": 0.19}, "shortest_distance_to_its_periodic_images_ang": 5.39}, "parts_of_the_energy_eV": {"straining_the_slab": 0.19, "straining_the_adsorbate": 0.51, "between_its_periodic_images_without_the_slab": -0.01, "joining_the_two_in_those_shapes": -2.51}, "rVV10's_term_within_the_whole_eV": -0.63, "bader_charges_e": {"net_on_the_adsorbate's_atoms": -0.13, "at_its_closest_bonds_before_and_after": {"adsorbate Ga (which had bonds to 3 C)": [1.26, 1.38], "surface O (which had bonds to 3 La)": [-1.38, -1.39]}}, "dipole_of_the_free_adsorbate_debye": 0.01, "shift_of_the_vacuum_level_on_adsorption_eV": 0.29, "other_relaxed_structures": [{"binding": "Its Ga is bonded to 1 O of the surface; 1 of its C is bonded to 1 La of the surface.", "closest_bonds": ["adsorbate Ga (which had bonds to 3 C) to surface O (which had bonds to 3 La), 1.98 Å", "adsorbate C (which had bonds to 1 C, 2 H and 1 Ga) to surface La (which had bonds to 6 O), 3.15 Å"], "energy_from_the_same_zero_eV": -1.8}], "structure": {"about": "In Å, from the slab's nearest atom, with z along the outward normal.", "cell_ang": [[11.786, 0.0, 0.0], [-5.893, 10.207, 0.0], [0.0, 0.0, 31.0]], "adsorbate": ["Ga 0.00 0.00 1.98", "C 0.41 -2.87 2.54", "C 1.19 -1.55 2.48", "H 1.05 -3.75 2.64", "H -0.29 -2.87 3.38", "H -0.22 -3.01 1.65", "H 2.09 -1.68 1.87", "H 1.59 -1.33 3.48", "C -2.68 1.08 2.53", "C -1.93 -0.25 2.48", "H -2.49 1.70 1.64", "H -3.77 0.97 2.63", "H -2.34 1.69 3.37", "H -1.94 -0.71 3.48", "H -2.50 -0.98 1.88", "C 2.28 1.79 2.53", "C 0.75 1.79 2.49", "H 2.64 1.19 3.38", "H 2.72 1.30 1.65", "H 2.72 2.79 2.63", "H 0.40 2.64 1.88", "H 0.36 2.03 3.48"], "nearest_atoms_of_the_slab": ["O 0.00 0.00 0.00", "O -1.96 3.41 -0.22", "O 3.93 -0.01 -0.22", "O -1.98 -3.40 -0.22", "La -1.99 -1.14 -0.79", "La 1.98 -1.15 -0.79", "La 0.01 2.29 -0.79", "O 1.99 -3.43 -0.33", "O -3.96 -0.01 -0.32", "O 1.98 3.43 -0.32", "La -0.01 -4.56 -0.78", "La -3.94 2.29 -0.78", "La 3.95 2.27 -0.78"]}}, "orbital_levels_from_the_vacuum_eV": {"about": "A thin slab's edges differ from a thick crystal's, and may be those of either face. An empty level within 1.2 eV of the vacuum is left out.", "r²SCAN+rVV10": {"clean_slab_over_the_whole_zone": {"highest_filled": -5.74, "lowest_empty": -1.34}, "free_adsorbate": {"highest_filled": -5.84}, "clean_slab_on_the_mesh": {"highest_filled": -5.81, "lowest_empty": -1.34}, "with_the_adsorbate_on_the_mesh": {"highest_filled": -5.6, "lowest_empty": -1.64, "shares_of_those_on_the_adsorbate": [0.87, 0.01]}}, "HSE06": {"clean_slab_over_the_whole_zone": {"highest_filled": -6.36}, "free_adsorbate": {"highest_filled": -6.43}, "clean_slab_on_the_mesh": {"highest_filled": -6.44}, "with_the_adsorbate_on_the_mesh": {"highest_filled": -6.16, "lowest_empty": -1.33, "shares_of_those_on_the_adsorbate": [0.89, 0.01]}}}, "runs_below": "They are those on the slab with its adsorbate, and any that ran out of memory. The references' had like inputs, and are left out with their warnings. The first steps were stopped after six on purpose, which the DFT code can call a failure.", "run_times": ["relaxations with a learned potential, and not DFT (112 atoms): 29 s on one shared H100.", "search for poses with the learned potential PET-MAD-S 1.6.0 and D3 (112 atoms): 1,105 s on 16 vCPUs (Intel Xeon).", "r²SCAN+rVV10 first steps from several poses in the DFT code, 3 runs (112 atoms): 228 to 825 s each on 8 vCPUs (Intel Xeon).", "r²SCAN+rVV10 relaxation, 4 runs (112 atoms): 119 to 639 s each on 8 vCPUs (AMD EPYC, Intel Xeon).", "r²SCAN+rVV10 single point, 2 runs (112 atoms): 144 to 187 s each on 8 vCPUs (AMD EPYC).", "rev-vdW-DF2 and RPBE single points (112 atoms): 45 s on 8 vCPUs (AMD EPYC).", "HSE06 single point (112 atoms): 501 s on 8 vCPUs (Intel Xeon).", "run in the DFT code that needed more memory: 1,669 s on 8 vCPUs (Intel Xeon).", "ωB97M-V single point (112 atoms): 696 s on 16 vCPUs (AMD EPYC)."]}